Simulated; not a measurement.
{"formula": "Ga2AlN3", "space_group": "Imm2", "property": "point defect", "of": {"defect": "O on N's site", "site": ["N", "4d", 0, 0.1627, 0.7565]}, "method": {"name": "r²SCAN supercell at one k-point, searched from several starting structures in PBEsol, corrected for its size, and set against HSE06's band edges", "program": "VASP 6.6.1, with our DFT code for the band edges and the permittivity, and pydefect 0.10.1 for the correction", "known_error": "Twenty donors' levels were 0.15 eV from measured ones on average, but the seven deeper than 0.1 eV were 0.4 off and the worst 1.4; formation energies were 0.5 eV off for Schottky and Frenkel pairs, nearly all in halides, and a like calculation of neutral oxygen vacancies was 0.8 eV off."}, "notes": ["The remaining notes are on the crystal's structure and ground state.", "The gap in r²SCAN is typically 20 to 30% too narrow, by our tests."], "caution": "Some of these results are doubtful; see the notes after them.", "structure": {"cell": {"a": 3.151, "b": 9.453, "c": 4.451}, "sites": [["Ga", "4d", 0, 0.3341, 0], ["Al", "2a", 0, 0, 0.0011], ["N", "2b", 0, 0.5, 0.7377], ["N", "4d", 0, 0.1627, 0.7565]], "relaxed_in": "r²SCAN", "starting_structure": "a calculated one from the Alexandria database"}, "values": {"host_band_gap_eV": 3.77, "stable_charges": [1, 0], "transition_levels": [{"charges": "+1/0", "above_valence_band_eV": 3.73, "below_conduction_band_eV": 0.04, "kind": "shallow donor"}], "formation_energy_with_fermi_level_at_valence_band_top_eV": {"+1": -1.6, "0": 2.13, "-1": 6.57}, "formation_energy_with_fermi_level_in_mid_gap_eV": 0.28, "growth_for_these_energies": {"favours_the_defect": "most", "chemical_potentials_from_elements_at_0_K_eV": {"O": -4.21, "N": -1.31}, "in_equilibrium_with": ["the phases into which the crystal would decompose, in its place", "elemental Ga", "solid AlN from the Materials Project", "solid GaN from the Materials Project", "solid Al₂O₃ from the Materials Project"]}}, "ground_state": {"method": "r²SCAN", "program": "our DFT code", "energy_above_hull_meV_per_atom": 13, "magnetic_order": "none"}, "notes_on_the_results": {"notes": ["Charges from +1 to −1 were calculated, in a supercell of 72 atoms whose images lie 9.5 Å apart. There, at one mean-value k-point, away from Γ, VASP relaxed ten defect structures with PBEsol, and then, with r²SCAN, the best at each charge that the defect held. A relaxation stops, often at its first step in the second functional, once it is predicted to gain under 4 meV more in the first or 8 meV in the second, and that gain is counted. One that runs out of steps may have up to 50 meV left. The size correction (after Kumagai and Oba) uses a static permittivity of 9.2. Of two sites it is on the one that is lowest at a charge of +1, by 0.00 eV in PBEsol. Its other charges were started only there, and on another site its levels may differ.", "Aligned by the mean electrostatic potential, HSE06's valence-band top lies 0.60 eV below r²SCAN's, and its conduction-band bottom 0.22 eV above r²SCAN's, whose gap is 2.95 eV with the supercell's settings. Unless it is said below, a deep level stays put while those edges move, so its depth changes by that edge's shift.", "The level (+1/0) is shallow: no deeper state of its electron was found by a search that began in PBEsol, and a hydrogen-like model with a calculated band mass of 0.23 free-electron masses binds it by roughly 0.038 eV. No negative state was found to be stable in the gap (though the crossing (+1/−1) lies only 0.32 eV inside the conduction band).", "At a charge of +1, it has 1 Al at 1.89 Å and 3 Ga at 2.05 Å, where N had 1 Al at 1.88 Å and 3 Ga at 1.95 Å.", "At a charge of −1 it or the atoms near it can rearrange, but the best such structure that was found misses being stable by 0.68 eV where it comes nearest: it has 1 Al at 1.74 Å and 1 Ga at 1.85 Å, where N had 1 Al at 1.88 Å and 3 Ga at 1.95 Å (of which 2 Ga are now 2.21 to 2.32 Å away), and lies 0.6 Å off the site.", "These energies put the crystal 13 meV per atom above its competing phases of other formulas, which is within the functional's error, so it is taken as level with them, which narrows the chemical potentials' range or fixes them.", "N₂ and O₂ are taken as no richer than at 1000 K and 1 bar, and all else is at 0 K. With the Fermi level less than 1.60 eV above the valence-band top its energy is below zero, so it would form until it had pushed the Fermi level back.", "Only the nearest neighbours are listed, so longer bonds may be left out. HSE06 often makes so wide a gap too narrow, by a few tenths of an eV or, in the widest, by over 2 eV, so levels may lie further from one edge or both than is given, and one just inside the true gap may be missed. The edges' error also passes into the formation energies of charged states, and of those with a shallow or localised carrier."]}, "run_times": {"this_property": ["Our DFT code, r²SCAN single point (6 atoms, 135 k-points): 6 s on 4 vCPUs (Intel Xeon Platinum 8488C).", "Our DFT code, HSE06 single point (6 atoms, 135 k-points): 12 s on 16 vCPUs (AMD EPYC).", "Our DFT code, r²SCAN single point with band energies (6 atoms, 243 k-points, bands at 4 k-points): 9 s on 4 vCPUs (Intel Xeon Platinum 8175M).", "Our DFT code, r²SCAN DFPT Γ-point phonons, permittivity and Born charges with their ground state (6 atoms, 240 k-points, further k-points of its own for the field's response): 40 s on 4 vCPUs (Intel Xeon 6975P-C).", "pydefect, finite-size charge corrections, 12 runs: 2 to 3 s each on 4 vCPUs (AMD EPYC), summing to 26 s.", "Its runs, timed or not, include those on the perfect crystal, and any on an element, but not those behind its hull of competing phases."]}}